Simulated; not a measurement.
{"formula": "AcWN3", "space_group": "R3c", "property": "refractive index and optical absorption", "method": {"name": "r²SCAN by independent particles, moved to HSE06's gap, without excitons, local fields, phonons or spin–orbit coupling", "program": "dft", "known_error": "In our tests on 54 crystals with direct gaps over 1.2 eV, it missed the refractive index measured below the gap by 3% on average, while Abbe numbers were about a quarter too high, and absorption near the edge was often only half the measured."}, "notes": ["If p, d or f levels of W form a band edge, spin–orbit coupling mixes them, which can brighten a weak or forbidden transition, though not one that parity forbids, and can shrink the spread between polarisations.", "The onsets share the error of HSE06's gap. In our tests on 150 semiconductors to which it gave 1 to 4 eV, HSE06 missed the measured gap by 0.3 eV on average, and was up to about 1 eV too narrow in ionic ones.", "Coordinates of k are in the reciprocal axes of the conventional cell.", "The remaining notes are on the crystal's structure and ground state.", "The gap in r²SCAN is typically 20 to 30% too narrow, by our tests.", "With spin–orbit coupling a gap in r²SCAN is usually too narrow, so it needn't be nearer the real one than the gap without."], "caution": "Some of these results are doubtful; see the notes after them.", "structure": {"cell": {"a": 5.755, "c": 14.215}, "sites": [["Ac", "6a", 0, 0, 0], ["W", "6a", 0, 0, 0.2453], ["N", "18b", -0.0008, 0.4827, 0.0171]], "relaxed_in": "r²SCAN", "starting_structure": "a guess, made by putting other elements into another crystal's structure, and relaxing or resizing it with learned potentials"}, "values": {"refractive_index_at_long_wavelengths": 3.12, "electronic_permittivity": 9.75, "refractive_index_at_589_nm": 3.51, "refractive_index_at_589_nm_by_polarisation": {"across c": 3.65, "along c": 3.2}, "birefringence_at_long_wavelengths": 0.332, "birefringence_at_589_nm": 0.457, "abbe_number": null, "onset_of_direct_absorption_at_1_per_μm_eV": 2.62, "onset_above_band_gap_eV": 0.78, "onset_of_direct_absorption_at_10_per_μm_eV": 2.84, "direct_absorption_at_589_nm_per_μm": 0.2, "efficiency_of_an_ideal_solar_cell_0.5_μm_thick_by_direct_absorption_percent": 11.6}, "ground_state": {"method": "r²SCAN", "program": "dft", "energy_above_hull_meV_per_atom": 0, "magnetic_order": "none"}, "notes_on_the_results": {"notes": ["Every transition is moved up by 0.54 eV, which makes the least direct gap 1.94 eV, as in HSE06. The band gap in HSE06 is 1.84 eV, and without phonons nothing is absorbed between the two.", "The transition across r²SCAN's least direct gap, at a point near k = (0, 0.15, 0.23), is weak: its Kane energy 2|p|²/m is 0.01 eV, as a mean over polarisations (0.00 across c and 0.03 along c). The first transition at that point whose mean Kane energy is 1 eV or more lies 0.99 eV higher.", "Direct absorption that is under 1 per μm, but can still matter in a thick piece, begins at the least direct gap of 1.94 eV.", "Some polarisation reaches 1 per μm at 2.58 eV, and at 2.68 eV all of them do, a spread of 0.10 eV. By axis, it is first reached at 2.58 eV across c and 2.68 eV along c.", "Up to 9 eV, the mean ε₂, smoothed by 0.1 eV, has peaks of 14 at 4.5 eV and 8.2 at 8.3 eV.", "Light of 589 nm lies above the direct gap, so the index there is the real part of a complex one, which we haven't tested and which can change fast with the wavelength. The mean index rises by 0.4221 from 656 to 486 nm, for an Abbe number of 6.0, which doesn't count, since the crystal absorbs at or near those wavelengths.", "Sunlight (AM1.5G) offers 18.6 mA/cm² above the band gap of 1.84 eV, of which a film 500 nm thick on a mirror, with no reflection at its front, absorbs 8.3 by direct transitions. With only the radiative loss of a perfect absorber with that gap, a film's efficiency would be 11.6%.", "Spin–orbit coupling, which is left out, narrows the least direct gap by 0.10 eV, and may move the onsets by as much.", "The remaining notes are on the crystal's structure and ground state.", "Learned potentials relaxed some other structures of this formula and put them higher, and DFT didn't calculate them, so one may still be lower."]}, "run_times": {"this_property": ["HSE06 single point with band energies (10 atoms, 5×5×5 k-mesh, bands at 4 k-points): 50 s on 16 vCPUs (AMD EPYC).", "r²SCAN single point with independent-particle optics, 2 runs (10 atoms, 5×5×5 k-mesh): 17 s (1 k-point for the optics, 48 empty bands) and 20 min (64 empty bands, k·p interpolation between the k-points) on 4 vCPUs.", "Together these used 93 vCPU-minutes."]}}